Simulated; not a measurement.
{"formula": "HfMo2", "space_group": "Fd-3m", "property": "relaxed structure and ground state", "method": {"name": "LAK", "program": "VASP 6.6.1", "in_general": "The crystal is relaxed with density functional theory in VASP, a plane-wave PAW code, using LAK, a meta-GGA functional, with spin. DFT starts from a learned potential's guess (PET-MAD or PET-OMat) where that lies near the starting structure, and from the starting structure too where the guess goes far. A few collinear magnetic orders are tried wherever a moment survives, and the relaxation keeps the starting symmetry unless such an order lowers it. All this is at 0 K, for perfectly ordered crystals, without zero-point energy, spin–orbit coupling, a Hubbard U or long-range dispersion forces. VASP gives the energies, forces and stresses, and our own optimiser moves the atoms and the cell, with the stress corrected for the finite cutoff."}, "structure": {"origin_choice": 2, "cell": {"a": 7.64}, "sites": [["Hf", "8a", 0.125, 0.125, 0.125], ["Mo", "16d", 0.5, 0.5, 0.5]], "relaxed_in": "LAK", "starting_structure": "a measured one from the Crystallography Open Database", "before_relaxation": {"space_group": "Fd-3m", "origin_choice": 2, "cell": {"a": 7.545}, "sites": [["Hf", "8a", 0.125, 0.125, 0.125], ["Mo", "16d", 0.5, 0.5, 0.5]]}}, "values": {"volume_Å3_per_atom": 18.58, "density_g_per_cm3": 11.03, "formation_energy_eV_per_atom": -0.158, "band_gap_eV": 0.0, "magnetic_order": "none"}, "measured": ["Measured at an unlisted temperature: a = 7.545 Å (Rapp, Journal of the Less-Common Metals 21, 27, 1970; COD 1522747). The relaxed volume is 3.8% larger."], "notes_on_the_results": {"notes": ["Relaxed HfMo₂: space group Fd-3m, 6 atoms in the primitive cell, 18.58 Å³ per atom, 11.03 g/cm³", "Neighbours: Hf has 12 Mo at 3.17 Å and 4 Hf at 3.31 Å. Mo has 6 Mo at 2.70 Å and 6 Hf at 3.17 Å [icosahedron].", "Formation energy: −0.158 eV per atom, from hcp Hf (space group P6_3/mmc) and bcc Mo (space group Im-3m).", "Magnetism: no moments. No lower state came from starting with parallel spins.", "Band gap (LAK): none, so it is a metal. The density of states at the Fermi level, averaged over about 0.1 eV, is 0.46 per eV per atom."]}, "run_times": {"this_calculation": ["VASP, LAK single point, 4 runs (6 atoms): from 46 s (6×6×6 k-mesh, light settings) to 7.7 min (6×6×6 k-mesh, spin-polarised, light settings) on 4 vCPUs (AMD EPYC), summing to 15 min.", "The learned potential PET-OMat, finite-difference Hessian to precondition DFT's relaxation (6 atoms): 11 s on 4 vCPUs (AMD EPYC).", "VASP, LAK relaxation (6 atoms, 6×6×6 k-mesh, 4 steps): 3.1 min on 4 vCPUs (AMD EPYC).", "VASP, LAK single point with band energies (6 atoms, 432 k-points, bands at 45 k-points): 2.9 min on 4 vCPUs (AMD EPYC).", "Together these used 85 vCPU-minutes."]}}